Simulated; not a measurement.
{"formula": "TiAs2O7", "space_group": "C2/c", "property": "point defect", "of": {"defect": "Mo on As's site"}, "method": {"name": "DD-RSH-CAM supercell at one k-point, with the atoms held where r²SCAN left them after a search in PBEsol, and corrected for its size", "program": "VASP 6.6.1, with our DFT code for the band gap and the permittivities, and pydefect 0.10.1 for the correction", "known_error": "Seventeen donors' levels were 0.19 eV from measured ones on average, but the six deeper than 0.1 eV were 0.4 off and the worst 1.7."}, "notes": ["Charges from +1 to −3 were calculated, in a supercell of 80 atoms whose images lie 10.3 Å apart. There, at one mean-value k-point, away from Γ, VASP relaxed 21 defect structures with PBEsol, and then, with r²SCAN, the best at each charge that the defect held. A relaxation stops, often at its first step in the second functional, once it is predicted to gain under 4 meV more in the first or 8 meV in the second, and that gain is counted. One that runs out of steps may have up to 50 meV left. The size correction (after Kumagai and Oba) uses a static permittivity of 14 to 21 by axis.", "VASP then ran DD-RSH-CAM on five of the defect's structures and on the perfect cell, with the atoms held. Those are the states that were stable in r²SCAN or might become so, with any other spin that lay lowest in PBEsol but that neither of the two could hold, and the hybrid hasn't tested any other charge. The valence-band top is the perfect cell's highest level, moved by r²SCAN's step from its k-point to the true top, and the gap of 6.4 eV is DD-RSH-CAM's by our DFT code. DD-RSH-CAM's share of exact exchange falls from 100% at short range to 25% at long range, which is the inverse of the crystal's electronic permittivity, and is half way between at 0.4 Å. Where a band edge is made of d levels whose shell isn't full, DD-RSH-CAM's gap can be far too wide: by 1 to 3 eV in the monoxides from MnO to NiO (Liu et al., 2020, J. Phys.: Condens. Matter 32, 015502). In our tests it is 0.7 eV too wide in TiO₂, whose shell is empty, and in LiCoO₂, whose cobalt has no moment, it is 6.5 eV where HSE06 gives 4.2.", "Where Mo has a partly filled d or f shell, its levels are less sure, since its structures and spins come from semilocal functionals, and a hybrid too can misplace such a shell.", "Only the nearest neighbours are listed, so longer bonds may be left out.", "The remaining notes are on the crystal's structure and ground state.", "In a wide-gap oxide of Ti, V, Nb, Ta, Mo or W, the gap in r²SCAN is typically 0 to 15% below the measured edge of absorption, by our tests."], "caution": "Some of these results are doubtful; see the notes after them.", "structure": {"cell": {"a": 6.903, "b": 7.973, "c": 9.459, "beta": 103.96}, "sites": [["Ti", "4a", 0, 0, 0], ["As", "8f", 0.1945, 0.3664, 0.1988], ["O", "4e", 0, 0.4716, 0.25], ["O", "8f", 0.1059, 0.1817, 0.13], ["O", "8f", 0.1296, 0.1607, 0.6466], ["O", "8f", 0.2408, 0.0086, 0.9228]], "relaxed_in": "r²SCAN", "starting_structure": "a measured one from the Crystallography Open Database"}, "values": {"host_band_gap_eV": 6.44, "stable_charges": null, "transition_levels": [{"charges": "+1/0", "above_valence_band_eV": 4.52, "below_conduction_band_eV": 1.92}, {"charges": "0/-2", "above_valence_band_eV": null, "below_conduction_band_eV": null}]}, "ground_state": {"method": "r²SCAN", "program": "our DFT code", "energy_above_hull_meV_per_atom": 0, "magnetic_order": "none"}, "notes_on_the_results": {"notes": ["At a charge of −1 it was run only without spin, between two states that have spin. So a lower state there may have been missed, and the level that skips it isn't settled.", "As the Fermi level rises through the gap, the defect's charge seems to go from +1 to 0, then −2. (+1/0) lies 4.52 eV above the valence-band top and 1.92 eV below the conduction-band bottom. (0/−2) isn't settled, and came out 5.33 eV above the valence-band top and 1.11 eV below the conduction-band bottom. It takes more than one electron at once (negative U), and there the charge −1 lies 0.84 eV higher.", "Counting from the valence-band top, the study from r²SCAN's energies, in HSE06's gap of 4.6 eV, has (+1/0) at 3.76 eV; (0/−1) at 3.78 eV; (−1/−2) at 3.81 eV; (−2/−3) at 4.13 eV. That puts (+1/0) 0.82 eV, (0/−1) 0.80 eV, (−1/−2) 0.77 eV and (−2/−3) 0.45 eV below HSE06's conduction-band bottom.", "At a charge of +1, it has 4 O at 1.74 to 1.86 Å, where As had 4 O at 1.66 to 1.75 Å. At a charge of 0, with one unpaired electron and 84% of the atoms' spin on one Mo, it has 4 O at 1.76 to 1.88 Å, where As had 4 O at 1.66 to 1.75 Å. At a charge of −2, with one unpaired electron and 80% of the atoms' spin on one Mo, it has 5 O at 1.81 to 2.00 Å, where As had 4 O at 1.66 to 1.75 Å, and lies 0.4 Å off the site, and one O atom has moved 0.9 Å towards the defect's site.", "At a charge of −3, DD-RSH-CAM leaves a force of 2.3 eV/Å, net of any in the perfect cell, on an atom of a localised state that misses being stable by 0.05 eV, so that state might gain up to some tenths of an eV by relaxing.", "Another form of this crystal is 5 meV per atom lower, so this one may be unstable to a distortion that this supercell can't hold."]}, "run_times": {"this_property": ["Our DFT code, r²SCAN DFPT permittivity and Born charges with their ground state (20 atoms, 45 k-points, further k-points of its own for the field's response): 29 s on 16 vCPUs (AMD EPYC).", "Our DFT code, RPA@r²SCAN dielectric matrix at one q-point with its ground state (20 atoms, 3 k-points, 1,054 empty bands, 150 eV screening cutoff): 28 s on 16 vCPUs (AMD EPYC).", "Our DFT code, DD-RSH-CAM single point (20 atoms, 30 k-points): 60 s on 16 vCPUs (AMD EPYC).", "Our DFT code, DD-RSH-CAM's screened stand-in single point with band energies (20 atoms, 30 k-points, bands at 3 k-points): 96 s on 16 vCPUs (AMD EPYC).", "Our DFT code, r²SCAN single point (20 atoms, 45 k-points): 10 s on 4 vCPUs (AMD EPYC).", "Our DFT code, HSE06 single point with band energies (20 atoms, 30 k-points, bands at 3 k-points): 74 s on 16 vCPUs (AMD EPYC).", "Our DFT code, r²SCAN single point with band energies (20 atoms, 75 k-points, bands at 4 k-points): 29 s on 4 vCPUs (AMD EPYC).", "Our DFT code, r²SCAN DFPT Γ-point phonons, permittivity and Born charges with their ground state (20 atoms, 45 k-points, further k-points of its own for the field's response): 58 s on 16 vCPUs (AMD EPYC).", "pydefect, finite-size charge corrections, 26 runs: 2 to 3 s each on 4 vCPUs (AMD EPYC), summing to 69 s.", "Its runs, timed or not, include those on the perfect crystal, and the semilocal search for the defect's structures."]}}